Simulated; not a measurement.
{"property": "core-level binding energies and their shifts (XPS)", "surface": "bare monoclinic HfO₂(-111)", "species": "What this step leaves on the surface.", "step": "Dissociative adsorption, on bare monoclinic HfO₂(-111): SiMe₃(NMe₂) dissociates at its bond to NMe₂", "equation": "SiMe₃(NMe₂) → SiMe₃* + NMe₂*", "notation": "A star marks what is bound to the surface. Me is methyl and NMe₂ is dimethylamido.", "molecules": ["SiMe₃(NMe₂), (dimethylamino)trimethylsilane (DMATMS)"], "structure_from": "r²SCAN+rVV10 in our DFT code relaxed it, after a search with a learned potential. In that functional the step's energy is -1.93 eV, where a negative one is downhill. That doesn't show that the step occurs, and the product may have lower forms.", "series": ["Core levels after a step on several surfaces: SiMe₃(NMe₂) dissociates at its bond to NMe₂, changing the surface", "Core levels after a step on bare monoclinic HfO₂(-111): SiMe₃L dissociates at its bond to L, changing the ligand L", "Core levels after a step on bare monoclinic HfO₂(-111): a precursor of Si dissociates at its bond to NMe₂, changing the rest of the precursor"], "slab": "The slab was cut from the bulk crystal, with 3 trilayers, of which the lowest is held. Its back is bare and relaxed. Here its cell has 72 O, 36 Hf, Si, 5 C, 15 H and N in all, on 1.31 nm², which makes 0.76 of the added species per nm².", "definition": "A binding energy is the energy that takes one electron out of that atom's core shell, with the other electrons relaxed and the nuclei held, as in the main line of an X-ray photoelectron spectrum (XPS). It counts from the clean face's vacuum level, with the substrate's own lines held where they are on the clean face, as spectra are aligned in practice. A measured spectrum counts from the sample's Fermi level, and so lies several eV lower, so it's the distances between the lines here, the substrate's included, that compare with one. A shift is this line less the other, so that a positive one is a higher binding energy. Its initial-state part is the change in the depth of the shell's Kohn–Sham level without a hole, and its final-state part is the rest, which is negative where the hole is better screened. Satellites, multiplets and vibrations are left out.", "method": "Plane-wave PAW DFT in VASP 6.6.1, in r²SCAN, HSE06 and PBEsol, all on that one structure, with a cutoff of 450 eV, real-space projectors, Gaussian smearing of 0.05 eV, the Γ point, and the Coulomb kernel cut off across the vacuum. The PAW files are O, Hf_sv_GW, Si_GW, C, H and N_GW. Each energy is the difference of two self-consistent total energies, with and without the hole (ΔSCF). The hole is spherical and has no spin, and the rest of the core is frozen. The runs have no spin. The electron leaves the slab. Our own classical correction turns the thin slab, with a hole in every cell, into a thick solid with one hole. It treats the hole as a charge in a layered dielectric (after Komsa and Pasquarello, Phys. Rev. Lett. 110, 095505, 2013), whose permittivity is the slab's own answer to a field in r²SCAN. With a hole the bands' fillings are held, with few or no empty bands, so VASP's warnings of too few bands and of their order are expected. The energy is minimised until a step gains under 3 meV, or for at most 16 steps (twice, if those still gain over 30), in PBEsol from the ground state's orbitals, and then in each other functional from the last one's. That aims at the state which grows out of the ground state, though where the hole pulls an empty level down, electrons can drift into it. Charges are Bader's, from critic2, and count the hole's own. They're only a rough guide to a shift, since a hole makes its atom's basin swell, and the border between two atoms of one element moves easily. So a species' gain of Bader electrons overstates what the hole draws from the slab, most of all where its atom is bonded to the surface. A bond here is a distance within about 0.4 Å of the sum of two covalent radii. For H that is 0.3 Å, so a line's fragment may be named without an H that bridges to the surface.", "scale": "The calculation gives only differences, so each functional is made to match one measured line of each element, which no shift depends on: Si 2p3/2 at 107.1 eV in SiH4 gas (our estimate from the 107.3 eV that Ozaki et al., 2016 give for Si 2p, which we take for the doublet's centre); N 1s at 405.52 eV in NH3 gas (as given by Jana and Herbert, 2023); C 1s at 290.84 eV in CH4 gas (as given by Wang and Chong, 2025); Hf 4f7/2 at 14.2 eV from the Fermi level in hafnium (as given by the X-Ray Data Booklet), with HSE06 made to match r²SCAN on HfCl4 gas instead; O 1s at 539.9 eV in H2O gas (as given by Ozaki et al., 2016). ", "known_errors": "Our lab check was on OH, water and small molecules on oxides, half of them on TiO₂. r²SCAN missed 14 measured shifts between two lines of one element in one sample by 0.30 eV on average, or 11% of their mean size (HSE06 by 0.31 eV and PBEsol by 0.29 eV), and by 1.1 at most, and had the right sign in 14 of the 14 of 0.2 eV or more. It missed 4 distances between lines of unlike elements by 0.34 eV on average, or 0.16% (HSE06 by 0.26 eV and PBEsol by 0.53 eV), and by 0.5 at most. That met our own marks. It had no case like this one, with such a species on this sort of substrate, so these values' errors may be larger. A transition metal's own line in a compound is less sure: r²SCAN missed 6 measured shifts of Ti, Cr, Fe and Co between gases by 0.45 eV on average, or 18% (HSE06 by 0.30 eV). The scale of Hf is set in a metallic crystal, and carries over to other materials less well. On such scales r²SCAN's binding energies of gases were off from measurements by -0.1 to +0.1 eV for Sn, -1.2 to -0.3 eV for Ti, -1.1 to -0.3 eV for Cr, +0.3 to +0.4 eV for Fe and +0.2 to +0.9 eV for Co (at most 0.3%), and no other element was tested. A distance between such a line and another element's has that error too, and shifts between like compounds should be surer. On the molecules by which we chose the PAW files, r²SCAN's shifts differed on average from those of all-electron PySCF, whose whole core relaxes, by 0.18 eV for Si (7%; 6 molecules; 0.11 eV in the final-state part alone), 0.04 eV for N (1%; 8 molecules; 0.02 eV in the final-state part alone), 0.05 eV for C (1%; 10 molecules; 0.03 eV in the final-state part alone), 0.04 eV for Hf (2%; 3 molecules; 0.25 eV in the final-state part alone) and 0.03 eV for O (2%; 8 molecules; 0.05 eV in the final-state part alone). In tests on a few insulators and semiconductors, a line moved by 0.03 eV on average and 0.16 at most with the holes twice as far apart, at the same coverage (21 holes, in PBEsol); by 0.03 eV on average and 0.10 at most with a thicker slab (9 holes, in PBEsol); by 0.01 eV on average and 0.08 at most with a finer k-mesh (15 holes, in PBEsol); by 0.03 eV on average and 0.13 at most with a cutoff of 600 eV and exact projectors (9 holes, in r²SCAN). Between our thin slabs of one compound, the distance of the substrate's own lines from each other varies by up to about 0.4 eV (0.7 in SrTiO₃). No shift of a surface species from a free molecule was checked against measurements, and such a one also has the error of the face's vacuum level. The lines are for this coverage, and include the field of the species in the other cells. In three PBEsol tests outside metals, a quarter of the coverage moved a line by 0.14 to 0.37 eV, or 14 to 27% of the species' change to the vacuum level. A line also depends on its structure: bonds 0.02 Å shorter moved one molecule's Hf 4f by 0.22 eV.", "substrate": {"about": "Its own lines are of a hole on one atom near the clean slab's middle, which is only 4 Å under its outermost atoms, moved by their initial-state shifts to the mean of that element's atoms there.", "binding_energy_eV": {"Hf 4f7/2": {"r²SCAN": 21.57, "HSE06": 21.54, "PBEsol": 21.24}, "O 1s": {"r²SCAN": 535.48, "HSE06": 535.48, "PBEsol": 535.65}}, "standard_deviation_of_those_atoms'_levels_in_r²SCAN_eV": {"Hf": 0.1, "O": 0.33}, "electronic_permittivity_in_the_slab's_middle_in_r²SCAN": 4.5, "change_of_the_vacuum_level_from_the_clean_face's_in_r²SCAN_eV": -0.64}, "lines": [{"line": "Si 2p3/2", "atom": "Si1", "which_is": "Si in C3H9Si, bonded to 3 C, and to O of the surface", "atoms_like_it_with_itself": 1, "bond_lengths_ang": {"C": [1.87, 1.87, 1.87], "surface O": [1.66]}, "height_over_the_clean_face's_outermost_heavy_atom_ang": 1.7, "binding_energy_eV": {"r²SCAN": 106.07, "HSE06": 106.1, "PBEsol": 106.01}, "shifts": [{"from": "free SiMe3(NMe2)'s Si bonded to N and 3 C", "eV": {"r²SCAN": 0.22, "HSE06": 0.23, "PBEsol": 0.15}, "initial-state_part_in_r²SCAN_eV": 1.15, "final-state_part_in_r²SCAN_eV": -0.93}], "in_r²SCAN": {"bader_charge_without_and_with_the_hole_e": [2.9, 2.23], "species'_gain_of_bader_electrons_with_the_hole": 0.25, "correction_for_the_hole's_images_already_included_eV": 2.69}}, {"line": "N 1s", "atom": "N2", "which_is": "N in C2H6N, bonded to 2 C, and to 2 Hf of the surface", "atoms_like_it_with_itself": 1, "bond_lengths_ang": {"C": [1.47, 1.48], "surface Hf": [2.25, 2.57]}, "height_over_the_clean_face's_outermost_heavy_atom_ang": 0.6, "binding_energy_eV": {"r²SCAN": 402.87, "HSE06": 402.93, "PBEsol": 403.07}, "shifts": [{"from": "free SiMe3(NMe2)'s N bonded to 2 C and Si", "eV": {"r²SCAN": -0.86, "HSE06": -0.84, "PBEsol": -0.82}, "initial-state_part_in_r²SCAN_eV": 0.9, "final-state_part_in_r²SCAN_eV": -1.76}], "in_r²SCAN": {"bader_charge_without_and_with_the_hole_e": [-1.26, -1.19], "species'_gain_of_bader_electrons_with_the_hole": 0.3, "correction_for_the_hole's_images_already_included_eV": 2.48}}, {"line": "C 1s", "atom": "C3", "which_is": "C in C2H6N, bonded to 3 H and N", "atoms_like_it_with_itself": 1, "bond_lengths_ang": {"H": [1.08, 1.1, 1.1], "N": [1.47]}, "height_over_the_clean_face's_outermost_heavy_atom_ang": 1.5, "binding_energy_eV": {"r²SCAN": 290.03, "HSE06": 290.04, "PBEsol": 290.02}, "shifts": [{"from": "free SiMe3(NMe2)'s C bonded to 3 H and N", "eV": {"r²SCAN": -1.14, "HSE06": -1.13, "PBEsol": -1.12}, "initial-state_part_in_r²SCAN_eV": 0.24, "final-state_part_in_r²SCAN_eV": -1.38}], "in_r²SCAN": {"bader_charge_without_and_with_the_hole_e": [0.28, -0.78], "species'_gain_of_bader_electrons_with_the_hole": 0.2, "correction_for_the_hole's_images_already_included_eV": 2.57}}, {"line": "C 1s", "atom": "C4", "which_is": "C in C2H6N, bonded to 3 H and N", "atoms_like_it_with_itself": 1, "bond_lengths_ang": {"H": [1.09, 1.09, 1.12], "N": [1.48]}, "height_over_the_clean_face's_outermost_heavy_atom_ang": 1.3, "binding_energy_eV": {"r²SCAN": 290.73, "HSE06": 290.76, "PBEsol": 290.71}, "shifts": [{"from": "free SiMe3(NMe2)'s C bonded to 3 H and N", "eV": {"r²SCAN": -0.43, "HSE06": -0.42, "PBEsol": -0.44}, "initial-state_part_in_r²SCAN_eV": 1.08, "final-state_part_in_r²SCAN_eV": -1.51}], "in_r²SCAN": {"bader_charge_without_and_with_the_hole_e": [0.32, -0.79], "species'_gain_of_bader_electrons_with_the_hole": 0.19, "correction_for_the_hole's_images_already_included_eV": 2.54}}, {"line": "C 1s", "atom": "C5", "which_is": "C in C3H9Si, bonded to 3 H and Si", "atoms_like_it_with_itself": 3, "bond_lengths_ang": {"H": [1.09, 1.09, 1.1], "Si": [1.87]}, "height_over_the_clean_face's_outermost_heavy_atom_ang": 2.6, "binding_energy_eV": {"r²SCAN": 289.48, "HSE06": 289.51, "PBEsol": 289.5}, "shifts": [{"from": "free SiMe3(NMe2)'s C bonded to 3 H and Si", "eV": {"r²SCAN": -0.19, "HSE06": -0.18, "PBEsol": -0.24}, "initial-state_part_in_r²SCAN_eV": 0.84, "final-state_part_in_r²SCAN_eV": -1.03}], "in_r²SCAN": {"bader_charge_without_and_with_the_hole_e": [-0.75, -1.43], "species'_gain_of_bader_electrons_with_the_hole": 0.12, "range_of_the_like_atoms'_initial-state_shifts_from_this_one_eV": [-0.05, 0.04], "correction_for_the_hole's_images_already_included_eV": 2.78}}, {"line": "Hf 4f7/2", "atom": "Hf6", "which_is": "surface Hf bonded to 6 O, and to N of the species", "atoms_like_it_with_itself": 2, "bond_lengths_ang": {"O": [2.07, 2.14, 2.16, 2.17, 2.22, 2.25], "species N": [2.25]}, "height_over_the_clean_face's_outermost_heavy_atom_ang": -1.3, "binding_energy_eV": {"r²SCAN": 21.48, "HSE06": 21.45, "PBEsol": 21.16}, "shifts": [{"from": "the substrate's own line", "eV": {"r²SCAN": -0.09, "HSE06": -0.09, "PBEsol": -0.08}, "initial-state_part_in_r²SCAN_eV": -0.07, "final-state_part_in_r²SCAN_eV": -0.02}], "in_r²SCAN": {"bader_charge_without_and_with_the_hole_e": [2.6, 2.71], "range_of_the_like_atoms'_initial-state_shifts_from_this_one_eV": [0.0, 0.31], "correction_for_the_hole's_images_already_included_eV": 2.31}}, {"line": "O 1s", "atom": "O7", "which_is": "surface O bonded to 2 Hf, and to Si of the species", "atoms_like_it_with_itself": 1, "bond_lengths_ang": {"Hf": [2.17, 2.2], "species Si": [1.66]}, "height_over_the_clean_face's_outermost_heavy_atom_ang": 0.1, "binding_energy_eV": {"r²SCAN": 536.15, "HSE06": 536.13, "PBEsol": 536.23}, "shifts": [{"from": "the substrate's own line", "eV": {"r²SCAN": 0.67, "HSE06": 0.65, "PBEsol": 0.58}, "initial-state_part_in_r²SCAN_eV": 0.06, "final-state_part_in_r²SCAN_eV": 0.61}], "in_r²SCAN": {"bader_charge_without_and_with_the_hole_e": [-1.5, -0.89], "correction_for_the_hole's_images_already_included_eV": 2.47}}], "agreement_of_the_functionals": {"shifts_whose_sign_they_agree_on": 6, "shifts_whose_sign_they_disagree_on": 0, "other_shifts_within_0.1_eV_of_zero_in_one_or_more": 1, "their_mean_span": "0.04 eV, or 8% of the shifts' mean size"}, "clean_face's_top_atoms'_binding_energies_in_r²SCAN_eV": ["O bonded to 2 Hf, 0.0 Å deep: 534.35", "Hf bonded to 6 O, 1.4 Å deep: 21.67", "O bonded to 3 Hf, 0.5 Å deep: 535.17", "Hf bonded to 7 O, 1.4 Å deep: 21.33", "O bonded to 4 Hf, 2.2 Å deep: 535.37", "O bonded to 3 Hf, 1.0 Å deep: 535.04", "O bonded to 3 Hf, 2.5 Å deep: 535.28"], "structure": {"about": "In Å, with z along the outward normal. The atoms with lines are numbered, and the rest of the species and the slab's nearest atoms follow.", "cell_ang": [[11.87, 0.0, 0.0], [-4.945, 11.033, 0.0], [0.0, 0.0, 23.0]], "atoms": ["Si1 0.00 0.00 0.00", "N2 -4.15 0.30 -1.10", "C3 -4.83 1.28 -0.24", "C4 -4.25 -1.02 -0.44", "C5 -1.38 0.89 0.88", "Hf6 -4.98 -0.54 -3.02", "O7 -0.36 0.01 -1.62", "C 0.12 -1.77 0.57", "H 0.94 -2.29 0.06", "H 0.31 -1.84 1.64", "H -0.80 -2.33 0.37", "C 1.60 0.88 0.37", "H 1.69 1.05 1.45", "H 1.67 1.86 -0.12", "H 2.46 0.29 0.06", "H -1.53 1.90 0.48", "H -1.15 1.01 1.94", "H -2.33 0.36 0.81", "H -4.84 -1.79 -1.00", "H -4.80 -0.94 0.50", "H -3.28 -1.48 -0.25", "H -4.68 2.29 -0.59", "H -4.42 1.23 0.78", "H -5.91 1.10 -0.17", "O -6.94 -1.07 -2.60", "O -3.79 1.01 -3.90", "O -4.63 -2.58 -3.65", "Hf 0.69 -0.86 -3.30", "O -6.20 1.25 -3.10", "Hf -2.14 0.89 -2.59", "O -2.86 -1.11 -2.67", "O -5.42 -0.66 -5.23", "O -6.06 3.68 -1.78", "O -3.12 2.82 -2.24", "O 2.47 -0.91 -2.21", "O -1.00 0.15 -4.16", "Hf -4.98 2.89 -3.23", "O -0.69 2.54 -2.61", "O -6.69 -3.66 -1.74", "O 3.09 2.70 -2.31", "O -0.48 -2.48 -2.85", "O 1.65 1.09 -3.69", "Hf -2.52 -3.09 -2.96", "O -3.75 -4.60 -2.20", "Hf -8.17 0.65 -2.93", "Hf 1.21 3.08 -3.20", "Hf -4.29 -2.48 -5.74", "Hf -4.13 0.93 -6.02"]}, "run_times": ["the ground state of a slab in VASP, in PBEsol and then r²SCAN and then HSE06, with its answer to a field (130 atoms): 4,767 s on 16 vCPUs (AMD EPYC).", "a core hole of a slab in VASP, in PBEsol and then r²SCAN and then HSE06, 7 runs (130 atoms): 1,506 to 3,563 s each on 16 vCPUs (AMD EPYC, Intel Xeon)."]}